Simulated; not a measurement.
{"molecule": "MoCl5(OMe2)", "what": "The cross section and rate for the ionisation of pentachloro(dimethyl ether)molybdenum by electrons, with its polarisability, in the gas", "formula": "C2H6Cl5MoO", "ligands": {"OMe2": "dimethyl ether"}, "about": "Each species is calculated as one molecule in vacuum, in its lowest form found. Molecules are chosen to fill series, and some have never been made.", "series": ["The ions of MCl5(OMe2), in the gas", "The ions of MoCl5L (L neutral), in the gas"], "method": {"structure": "The lowest form found of the neutral, a doublet, from starts that the learned potential OrbMol-v2 proposed. It was relaxed in ωB97X-D3(BJ), in PySCF.", "cross_section": "The binary-encounter-Bethe (BEB) model of Kim and Rudd (Phys. Rev. A 50, 3954), a formula with no fitted constant, on the binding and kinetic energies of Hartree–Fock orbitals from PySCF 2.15.1. Those are in def2-TZVP. The level with the largest share (65%) of the orbital that ωB97X-D3(BJ)'s ion lacks is moved to ωB97M-V's vertical ionisation energy, as is any that lies above that, and the others keep Hartree–Fock's energies, which are often too deep. The rates depend strongly on those levels, so they're rougher than the peak. It's the total over all the ions that a collision gives, but leaves out excitation followed by autoionisation. Orbitals of like energies are listed together. Atoms beyond Ne have that basis uncontracted, and SBKJC core potentials, after Huo and Kim (Chem. Phys. Lett. 319, 576). Ionisation from those cores is left out.", "on_G₀W₀'s_levels": "The same sum, on ωB97X-D3(BJ)'s orbitals in that basis, with their binding energies from PySCF's G₀W₀ (density-fitted, by analytic continuation), and with no level moved. Each estimates a band of the photoelectron spectrum, without spin–orbit coupling, though beyond about 20 eV a real band often breaks up into satellites. Levels that DFT puts deeper than 40 eV only keep DFT's energies, and are marked so. A level's make-up is Löwdin's, in the free atoms' orbitals. Each spin has levels of its own, which only roughly stand for the ion's multiplets.", "dipole_and_polarisability": "ωB97M-V without its VV10 term, in PySCF, with all electrons in x2c-TZVPPall and diffuse functions. The polarisability is the electronic part alone, from the dipole in small static fields."}, "checks_against_measurements": ["On 1 measured peak cross section of a transition metal's compound, BEB on Hartree–Fock's levels is off by 0.30 Å² (2.0%), but that is too few to judge. BEB on G₀W₀'s levels is off by 9.7%.", "The rates, and the cross sections away from the peak, aren't checked.", "On 23 measured first photoelectron bands of transition metals' compounds (mostly closed shells), G₀W₀ is off by a mean of 0.25 eV (2.6%) and at most 0.7 eV, which passes the limit of 5% that was set beforehand. Their deeper levels aren't checked.", "On 16 measured polarisabilities (of hydrides, halides, three metallocenes and OsO4), ωB97M-V is off by a mean of 0.31 Å³ (3.6%), which passes the limit of 6% that was set beforehand, as do its trends. It had no case like this one, so this counts as unchecked."], "doubts": ["Some of these results are doubtful; see the notes after them."], "vertical_ionisation_energy_eV": {"ωB97M-V": 9.1, "PBE0-D3(BJ)": 8.72, "r²SCAN-D4": 8.32, "B2GP-PLYP-D3(BJ)": 8.28}, "Hartree–Fock_orbitals_[binding_eV,kinetic_eV,electrons]": [[11.6, 26.0, 3], [11.7, 36.5, 1, "moved to the ionisation energy"], [12.1, 25.2, 4], [12.3, 25.9, 3], [12.4, 28.7, 1], [12.5, 24.6, 1], [13.0, 27.0, 2], [13.3, 44.8, 2], [13.9, 25.8, 2], [14.2, 27.2, 2], [14.3, 22.5, 1], [14.6, 31.8, 2], [14.9, 27.2, 2], [15.1, 23.6, 2], [15.6, 26.8, 2], [15.9, 33.2, 4], [16.3, 28.6, 3], [16.6, 31.6, 1], [17.1, 44.6, 1], [19.0, 43.4, 2], [19.8, 38.5, 4], [25.3, 42.1, 2], [27.7, 40.3, 2], [29.1, 16.1, 4], [29.7, 16.4, 4], [30.3, 14.6, 2], [39.4, 68.7, 2], [54.5, 51.0, 2], [56.2, 50.9, 2], [57.4, 50.9, 2], [87.8, 33.4, 2], [307.9, 436.0, 4], [561.8, 794.4, 2]], "BEB_cross_section_Å²": {"10 eV": 0.068, "12 eV": 0.29, "15 eV": 2.53, "20 eV": 8.35, "30 eV": 16.8, "50 eV": 24.0, "70 eV": 25.6, "100 eV": 25.0, "200 eV": 19.9, "500 eV": 11.7, "1000 eV": 7.08}, "its_peak": {"eV": 76, "Å²": 25.7}, "BEB_rate_coefficient_for_Maxwellian_electrons_m³_per_s": {"kT = 2 eV": {"value": 3.8e-16, "with_the_methods'_highest_and_lowest_ionisation_energies": [3.8e-16, 4.6e-16]}, "kT = 3 eV": {"value": 3.8e-15, "with_the_methods'_highest_and_lowest_ionisation_energies": [3.8e-15, 4.1e-15]}, "kT = 5 eV": {"value": 2.9e-14, "with_the_methods'_highest_and_lowest_ionisation_energies": [2.9e-14, 3e-14]}, "kT = 10 eV": {"value": 1.6e-13, "with_the_methods'_highest_and_lowest_ionisation_energies": [1.6e-13, 1.7e-13]}}, "on_G₀W₀'s_levels": {"G₀W₀_levels_[binding_eV,kinetic_eV,electrons,make-up]": [[9.2, 47.4, 1, "56% Cl 3p, 41% Mo 4d"], [10.5, 26.5, 3, "99% Cl 3p"], [11.0, 26.4, 6, "96% Cl 3p"], [11.2, 30.4, 2, "87% Cl 3p"], [11.3, 24.9, 1, "97% Cl 3p"], [11.7, 46.0, 2, "43% O 2p, 32% Cl 3p"], [11.8, 28.4, 2, "88% Cl 3p"], [12.5, 25.3, 2, "90% Cl 3p"], [12.9, 26.4, 3, "83% Cl 3p"], [13.2, 33.9, 2, "58% Cl 3p"], [13.6, 26.6, 4, "61% Cl 3p, 25% Mo 4d"], [13.9, 27.1, 2, "70% Cl 3p"], [13.9, 31.4, 1, "35% Cl 3p, 26% Mo 4d"], [14.5, 32.4, 5, "43% Cl 3p, 24% Mo 4d"], [14.7, 32.2, 1, "47% C 2p, 30% H 1s"], [15.2, 28.8, 2, "52% C 2p, 32% H 1s"], [17.5, 35.2, 2, "42% C 2p, 33% O 2p"], [17.5, 44.3, 2, "38% C 2p, 36% O 2p"], [17.9, 37.6, 2, "36% O 2p, 34% C 2p"], [22.5, 43.4, 2, "34% C 2s, 34% H 1s"], [24.2, 16.4, 4, "90% Cl 3s"], [24.5, 41.5, 2, "44% C 2s, 25% H 1s"], [24.8, 16.6, 4, "93% Cl 3s"], [25.2, 14.7, 2, "80% Cl 3s"], [33.4, 68.9, 2, "62% O 2s"], [48.9, 50.6, 3, "98% Mo 4p", "DFT's"], [49.7, 50.6, 3, "98% Mo 4p", "DFT's"], [76.6, 33.5, 2, "98% Mo 4s", "DFT's"], [281.8, 435.6, 4, "99% C 1s", "DFT's"], [525.3, 793.8, 2, "100% O 1s", "DFT's"]], "BEB_cross_section_Å²": {"10 eV": 0.0527, "12 eV": 0.95, "15 eV": 4.7, "20 eV": 11.9, "30 eV": 21.7, "50 eV": 29.2, "70 eV": 30.6, "100 eV": 29.5, "200 eV": 23.1, "500 eV": 13.4, "1000 eV": 8.05}, "its_peak": {"eV": 70, "Å²": 30.6}, "BEB_rate_coefficient_for_Maxwellian_electrons_m³_per_s": {"kT = 2 eV": 6.9e-16, "kT = 3 eV": 6.1e-15, "kT = 5 eV": 4.2e-14, "kT = 10 eV": 2.2e-13}, "agreement": "Its first level, at 9.16 eV, is 1% above ωB97M-V's vertical ionisation energy without its spin–orbit shift. Its peak is 19% above that on Hartree–Fock's levels, and its rate at kT = 3 eV is 62% above theirs."}, "in_ωB97M-V": {"dipole_moment_D": 4.74, "mean_polarisability_Å³": 23.3}, "atoms_in_ωB97X-D3(BJ)_Å": "Mo 0.000 0.000 0.000; Cl 0.626 -1.962 1.025; Cl -1.913 -0.901 -0.666; Cl -0.554 2.014 -0.981; Cl 1.298 -0.503 -1.777; Cl -0.668 0.849 1.991; C 2.470 0.708 2.022; O 1.982 0.872 0.684; C 2.521 2.043 0.053; H 3.570 0.659 1.990; H 2.143 1.551 2.650; H 2.067 -0.233 2.410; H 2.088 2.947 0.509; H 3.615 2.037 0.173; H 2.261 2.002 -1.009", "notes_on_the_results": {"doubts": ["ωB97M-V lies 0.38 eV outside the other functionals' range for the vertical ionisation energy, so the main value is unsure. In smaller compounds of transition metals where it did so, CCSD(T) usually lay towards the others."]}, "run_times": ["ωB97X-D3(BJ) relaxations of a neutral species, with its vibrations, and its single points in four functionals and with spin–orbit coupling, and its ions at that structure, its Hartree–Fock orbitals and its dipole in small fields, in PySCF (15 atoms): 4,664 s on 8 vCPUs (AMD EPYC).", "ωB97X-D3(BJ) single points of a neutral and its cation, with the neutral's Hartree–Fock orbitals and G0W0 levels, in PySCF (15 atoms): 956 s on 8 vCPUs (AMD EPYC)."]}